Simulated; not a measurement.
{"formula": "PbZrO3", "space_group": "Cm", "property": "Bader charges", "method": {"name": "r²SCAN, with Bader's analysis of the density", "program": "our DFT code", "known_error": "In our tests on over 100 crystals, our DFT code's and VASP's mean charges of an element differed by 0.01 e in the median, and by about 0.3 e at most, in perchlorates, where our DFT code's match a calculation with all the electrons."}, "notes": ["A Bader charge is not an oxidation state: in a salt it's usually smaller, and in an alloy it also counts how the atoms share the space.", "Our own script averages the atoms' charges, and gives any maximum of the density on a bond between two like atoms of a non-metal or metalloid to those atoms.", "The values leave out spin–orbit coupling.", "The remaining notes are on the crystal's structure and ground state.", "The gap in r²SCAN is typically 20 to 30% too narrow, by our tests.", "With spin–orbit coupling a gap in r²SCAN is usually too narrow, so it needn't be nearer the real one than the gap without."], "values": {"mean_charges_e": {"Pb": 1.37, "Zr": 2.66, "O": -1.34}, "mean_basin_volumes_Å3": {"Pb": 21.4, "Zr": 10.1, "O": 13.8}}, "structure": {"cell": {"a": 8.39, "b": 8.267, "c": 4.203, "beta": 90.6}, "sites": [["Pb", "2a", 0, 0, 0], ["Pb", "2a", 0.4837, 0, 0.9485], ["Zr", "4b", 0.2133, 0.2505, 0.5209], ["O", "2a", 0.1613, 0, 0.5526], ["O", "2a", 0.7129, 0, 0.5795], ["O", "4b", 0.1873, 0.233, 0.0392], ["O", "4b", 0.4516, 0.2193, 0.5635]], "relaxed_in": "r²SCAN", "starting_structure": "a calculated one from the Materials Project"}, "ground_state": {"method": "r²SCAN", "program": "our DFT code", "energy_above_hull_meV_per_atom": 38, "magnetic_order": "none"}, "notes_on_the_results": {"notes": ["The remaining notes are on the crystal's structure and ground state.", "The crystal's relaxation began in space group Pm with 20 atoms in the primitive cell, and ended within 0.03 Å of the higher symmetry of space group Cm."]}, "run_times": {"this_property": ["Our DFT code, r²SCAN single point with Bader charges (10 atoms, 250 k-points): 21 s on 4 vCPUs (AMD EPYC)."]}}